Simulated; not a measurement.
{"formula": "SrMg7Zn5", "space_group": "Imm2", "property": "electric field gradients and quadrupole couplings", "method": {"name": "r²SCAN", "program": "dft", "known_error": "In our tests on 74 crystals, 83 quadrupole couplings of various elements lay typically 10% from the measured ones, and within 25% four times in five, though small ones can be far off."}, "notes": ["The gradients are for atoms at rest. Vzz is the tensor's principal value of largest size. A coupling is the size of eQVzz/h, for the isotope's tabulated quadrupole moment Q (Stone, IAEA, INDC(NDS)-0833, 2021). A site's number counts its element's sites in the structure's order."], "caution": "Some of these results are doubtful; see the notes after them.", "values": {"sites": {"Sr": {"Vzz_1e21_V_per_m2": -1.2, "asymmetry": 0.23, "isotope": "87Sr", "quadrupole_coupling_size_MHz": 8.85, "highest_NQR_line_MHz": 1.47}, "Mg1": {"Vzz_1e21_V_per_m2": -0.22, "asymmetry": 0.81, "isotope": "25Mg", "quadrupole_coupling_size_MHz": 1.04, "highest_NQR_line_MHz": 0.285}, "Mg2": {"Vzz_1e21_V_per_m2": -0.09, "asymmetry": 0.69, "isotope": "25Mg", "quadrupole_coupling_size_MHz": 0.421, "highest_NQR_line_MHz": 0.117}, "Mg3": {"Vzz_1e21_V_per_m2": 0.49, "asymmetry": 0.27, "isotope": "25Mg", "quadrupole_coupling_size_MHz": 2.35, "highest_NQR_line_MHz": 0.695}, "Mg4": {"Vzz_1e21_V_per_m2": 0.69, "asymmetry": 0.48, "isotope": "25Mg", "quadrupole_coupling_size_MHz": 3.32, "highest_NQR_line_MHz": 0.956}, "Mg5": {"Vzz_1e21_V_per_m2": -0.21, "asymmetry": 0.63, "isotope": "25Mg", "quadrupole_coupling_size_MHz": 0.999, "highest_NQR_line_MHz": 0.281}, "Zn1": {"Vzz_1e21_V_per_m2": 1.87, "asymmetry": 0.06, "Vzz_axis": "along c", "isotope": "67Zn", "quadrupole_coupling_size_MHz": 5.51, "highest_NQR_line_MHz": 1.65}, "Zn2": {"Vzz_1e21_V_per_m2": 0.73, "asymmetry": 1.0, "isotope": "67Zn", "quadrupole_coupling_size_MHz": 2.14, "highest_NQR_line_MHz": 0.567}}}, "structure": {"cell": {"a": 5.462, "b": 9.682, "c": 9.788}, "sites": [["Sr", "2a", 0, 0, 0], ["Mg", "2a", 0, 0, 0.3419], ["Mg", "2a", 0, 0, 0.644], ["Mg", "2b", 0, 0.5, 0.2702], ["Mg", "4d", 0, 0.2899, 0.4979], ["Mg", "4d", 0, 0.3502, 0.99], ["Zn", "2b", 0, 0.5, 0.7142], ["Zn", "8e", 0.2489, 0.2559, 0.7455]], "relaxed_in": "r²SCAN", "starting_structure": "a calculated one from the Alexandria database"}, "ground_state": {"method": "r²SCAN", "program": "dft", "energy_above_hull_meV_per_atom": 10, "magnetic_order": "none"}, "notes_on_the_results": {"notes": ["At Zn1, a coarser mesh of k-points changes the gradient by 9%.", "At Zn2, a coarser mesh of k-points changes the gradient by 9%.", "At Sr, Mg1, Mg2, Mg3, Mg4 and Mg5, a coarser mesh of k-points may change the gradient by up to a quarter, or by 0.04 × 10²¹ V/m² where it is small.", "Where the asymmetry is near 1, Vzz's sign and axis say little."]}, "run_times": {"this_property": ["r²SCAN single point with electric field gradients, 2 runs (13 atoms): 15 s (375 k-points) and 30 s (768 k-points) on 16 vCPUs (AMD EPYC)."]}}